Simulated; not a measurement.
{"film": "amorphous In–Ga–Zn oxide (In:Ga:Zn = 1:4:1)", "defect": "two H in an oxygen vacancy", "method": "Plane-wave PAW DFT in VASP 6.6.1, with the potentials In_d, Ga_d_GW, Zn, O and H, at 450 eV, in a periodic amorphous cell of about 72 metal atoms, made self-consistent at the one k-point (¼, ¼, ¼). Each run begins with a rough one in PBEsol, which in a charged cell gives a BRMIX warning, as it starts from neutral atoms. Every run is a single point at a structure that r²SCAN relaxed in our DFT code, in a cell that a learned potential had quenched. A defect's structure is a minimum from a search about one site. It needn't be the lowest there, nor its charge the stable one. The cell has one defect for about 100 O, and a uniform background cancels any charge. Its O are matched to the perfect film's by the least movement, which also names any vacant site, and a distance from the defect is from the nearest of that site and its H. r²SCAN and LAK are meta-GGAs, and HSE06 is a screened hybrid. A shift is a core electron's binding energy, as XPS sees it, less its element's mean in the perfect cell. An initial-state shift has no hole, and is that of the depth of r²SCAN's 1s level, for the metals too. A shift with the hole comes from the cost in total energy of taking an electron from one atom's O 1s, In 3d, Ga 2p or Zn 2p shell and out of the cell, while the valence electrons relax, without spin, and the atoms and the other core electrons are held. That cost less the 1s level's depth is set against its mean over eight O, or two atoms of that metal, drawn at random from the perfect cell, and the difference is added to the initial-state shift. A defect's cell is aligned with the perfect one on the levels of the half of the atoms that lie furthest from the defect. The atoms described are any hydroxyl's O, the nearest metal to any H on metal and, where electrons are trapped, the nearby metal or pair of metals whose spheres gain most s electrons in r²SCAN. Beside an H, those must also match the metals that hold the electrons in our DFT code. If that leaves no O or no metal, the most changed one is added, which is that within 4 Å whose 1s level the defect moves most, up or down. In, Ga and Zn count as bonded to O within 2.65, 2.35 and 2.5 Å, and to H within 2.45, 2.2 and 2.25, and H to O within 1.3.", "film's_making": "The film is modelled by 8 cubic, periodic and stoichiometric cells of 174 atoms, with no surface and no hydrogen of their own. A learned potential cooled each from a melt, at 10 K/ps from 1,900 to 700 K, at no pressure. r²SCAN relaxed the cells to zero pressure, though a cube keeps a shear stress of about 1 GPa, and aged them: it put a vacancy (neutral, and +2) or a proton at each O, or a hydride beside each metal atom, relaxed, undid that and relaxed again, and kept any form that was over 0.04 eV lower with no O–O or metal–metal bond. A wider search can still find lower ones. A sputtered or ALD film isn't made so, and its structure may differ.", "known_errors": "An initial-state shift can have the wrong sign beside a defect: in our first 450 or so defects, r²SCAN's hole added 0.4 to 1.0 eV at a hydroxyl, and took 0.3 to 1.0 eV from a metal with trapped electrons, 0.2 ± 0.1 from a hydride's metal and 0.1 ± 0.2 from an O beside a vacancy. Beside a charged defect that was alone, with no free carriers, the shifts would be roughly 0.2 eV higher for each positive charge and lower for each negative one, which can be 100% of them, and that isn't added. The few drawn atoms leave the zero of the shifts with a hole unsure by about 0.04 eV, or 8% of a shift of 0.5 eV. In five defects' cells, a cutoff of 600 eV or four k-points moved r²SCAN's shifts by at most 0.01 eV, or 2% of their mean size. Between gases, such shifts were within about 5% of those of PySCF with all electrons, though each metal had only two or three gases. No larger cell was tried, and no second code has repeated a film.", "lab_check": "Against hydroxyls' measured O 1s shifts in eight crystalline hydroxides and oxyhydroxides, r²SCAN's were 14% (0.16 eV) off on average, mostly too small, which passes our bar of 25%. LAK's and HSE06's were 12% off. In amorphous InGaZnO₄, ZnGa₂O₄ and ZnAl₂O₄, seven separations of O 1s from a metal's line, less the same in that metal's own oxide, were 92% (0.23 eV) off in r²SCAN, which misses that bar, though the sources themselves scatter by 0.1 to 0.3 eV. The shifts of metal–metal bonds in GaSe and InSe had the right sign and were 33% too small, but are too few for a test. No shift at a vacancy or a hydride was checked.", "series": "XPS shifts: pairs of H in oxygen vacancies in amorphous In–Ga–Zn oxide (In:Ga:Zn = 1:4:1)", "cell": {"name": "cell 6, site 131", "atoms_with_no_defect": "In12 Ga48 Zn12 O102", "side_Å": 13.08, "film's_density_g/cm³": 5.53}, "charge": "+2", "hydrogen_is": "one H on metal and a hydroxyl", "metals_about_the_vacant_site_in_the_perfect_film": "Ga3", "atoms_within_4_Å_of_the_defect_or_described_below,_by_their_numbers_in_this_cell,_xyz_in_Å": "the vacant site: 0.54 -0.23 -0.20; H 173: 0.00 0.00 0.00; H 174: 2.26 -0.54 1.19; O 97: 2.02 -1.49 1.26; Ga 53: 0.21 -1.36 0.72; O 80: 2.63 0.97 0.50; Ga 44: -2.15 0.55 -1.23; O 154: -2.40 0.71 0.58; In 1: 3.84 -2.42 0.39; O 84: 0.71 1.06 2.56; O 92: -0.12 -2.75 -0.43; O 75: 4.87 -0.84 1.50; Ga 18: 4.50 0.97 1.34; O 124: 0.31 2.70 -0.01; Ga 52: 3.26 0.51 -1.16; O 143: -0.90 1.07 -2.38; Ga 51: 1.51 2.17 1.32; Zn 65: 0.65 2.11 -1.85; In 6: -1.28 1.40 2.16; O 102: -0.77 -1.75 2.22; O 134: 3.49 1.60 2.83; O 113: 4.03 -1.14 -1.32; O 132: 2.24 1.17 -2.50; In 11: 2.15 0.72 4.14; O 119: -2.66 -1.17 -1.57; O 107: 3.41 -3.84 1.87; Zn 63: -1.45 -2.78 -1.85; O 169: 4.90 1.29 -0.53; Zn 67: -0.77 -0.22 -3.77; O 167: -0.37 -2.16 -3.41; In 5: 2.73 -3.51 3.75; O 141: 2.74 -3.86 -0.97", "about_this_form": ["The film doesn't go back once this defect is undone, so its changes include a lasting rearrangement."], "atoms": [{"line": "O 1s of atom 97", "is": "a hydroxyl's O", "neighbours_(and_how_many_O_each_metal_has)": "Ga at 1.89 Å (3 O), In at 2.22 Å (6 O); H at 0.983 Å", "from_the_defect_Å": 0.98, "in_the_perfect_film": "Ga at 1.84 Å (4 O), In at 2.16 Å (5 O), In at 2.21 Å (6 O)", "moved_from_there_Å": 0.79, "initial-state_shift_in_r²SCAN_eV": 0.41, "of_which_the_change_from_the_perfect_film_eV": 0.28, "shift_with_the_hole_eV": {"r²SCAN": 0.89, "LAK": 1.03, "HSE06": 0.9}}, {"line": "Ga 2p of atom 53", "is": "the nearest metal to an H on metal", "neighbours": "O at 1.83, 1.84 and 1.89 Å; H at 1.56 Å; nearest metal Ga at 3.12 Å", "from_the_defect_Å": 1.5, "in_the_perfect_film": "O at 1.81, 1.84, 1.85 and 1.90 Å; nearest metal Ga at 3.13 Å", "moved_from_there_Å": 0.57, "initial-state_shift_in_r²SCAN_eV": -0.23, "of_which_the_change_from_the_perfect_film_eV": -0.12, "shift_with_the_hole_eV": {"r²SCAN": -0.31, "LAK": -0.31, "HSE06": -0.34}}], "other_atoms_within_4_Å": {"columns": "the atom (and its neighbours), its distance from the defect in Å, its initial-state shift in r²SCAN, and the change in that from the perfect film, in eV", "rows": ["O 80 (Ga3) 1.70 0.44 0.37", "Ga 44 (4 O) 2.54 0.38 0.39", "O 154 (InGa2) 2.57 0.46 0.03", "In 1 (6 O) 2.58 -0.26 -0.05", "O 84 (In2Ga) 2.61 0.26 -0.03", "O 92 (Ga2Zn) 2.62 -0.13 0.25", "O 75 (In2Ga) 2.65 0.00 0.30", "Ga 18 (5 O) 2.70 0.17 0.39", "O 124 (Ga2Zn) 2.72 0.39 0.07", "Ga 52 (4 O) 2.76 0.41 0.27", "O 143 (GaZn2) 2.76 0.14 0.45", "Ga 51 (4 O) 2.81 0.25 0.12", "Zn 65 (4 O) 2.86 0.01 0.06", "In 6 (4 O) 2.88 0.30 -0.08", "O 102 (Ga2Zn) 2.93 -0.23 -0.18", "O 134 (InGa2) 2.96 0.19 0.25", "O 113 (InGaZn) 3.13 -0.07 0.13", "O 132 (Ga2Zn) 3.18 0.77 0.41", "In 11 (5 O) 3.21 0.69 0.10", "O 119 (Ga2Zn) 3.31 -0.06 0.11", "O 107 (In2Ga, was In2Ga2) 3.56 -0.26 -0.09", "Zn 63 (4 O, was 5 O) 3.63 -0.08 0.04", "O 169 (Ga3Zn, was Ga2Zn) 3.65 0.24 0.65", "Zn 67 (4 O) 3.80 -0.07 -0.01", "O 167 (InGaZn2) 3.85 0.07 -0.05", "In 5 (4 O, was 5 O) 3.95 0.29 0.08", "O 141 (InGa2) 3.99 -0.05 0.05"]}, "initial-state_shifts_in_r²SCAN_of_the_cell's_100_O_other_than_a_hydroxyl's": {"mean_change_from_the_perfect_film_of_the_16_within_4_Å_eV": 0.17, "greatest_eV": {"here": 1.19, "at_the_same_sites_in_the_perfect_film": 0.88}, "number_over_+0.8_eV": {"here": 4, "at_the_same_sites_in_the_perfect_film": 1}}, "rough_addition_to_the_shifts_beside_the_defect_if_it_were_alone,_with_no_background_or_free_carriers,_as_a_point_charge_in_the_film's_calculated_static_permittivity_eV": 0.43, "mean_seconds_for_one_hole_on_16_vCPUs,_with_the_last_two_starting_from_r²SCAN's_orbitals": {"the start in PBEsol": 302, "r²SCAN": 476, "LAK": 475, "HSE06": 2746}, "run_times": ["r²SCAN ground state, with core levels and field gradients, in VASP, 2 runs (174 to 175 atoms): 579 to 1,802 s each on 16 vCPUs (Intel Xeon).", "single points with a core hole in r²SCAN, then LAK, then HSE06, in VASP, 2 runs (175 atoms): 3,528 to 4,474 s each on 16 vCPUs (AMD EPYC).", "LAK ground state, with core levels and field gradients, in VASP (175 atoms): 1,468 s on 16 vCPUs (Intel Xeon).", "HSE06 ground state, with core levels and field gradients, in VASP (175 atoms): 2,640 s on 16 vCPUs (AMD EPYC)."]}